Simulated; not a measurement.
{"material": "amorphous Hf₇₄Y₂₆ oxynitride with 16% N", "family": "amorphous high-κ oxides", "design": {"base": "Hf", "second": "Y", "second_percent": 26, "third": null, "third_percent": 0, "fourth": null, "fourth_percent": 0, "nitrogen": 16}, "nominal_atomic_percent": {"Hf": 27.09, "N": 10.14, "O": 53.25, "Y": 9.52}, "method": "One cell of this glass, which learned potentials quenched from the melt and DFT then relaxed. One cell's values scatter about the glass's. Springs kept the hot anions from pairing. So fast a quench leaves more disorder than a real glass has, and the composition may really crystallise or unmix. VASP then calculated the cells in r²SCAN+rVV10 at one k-point, without spin. A cell counts as relaxed if no force is over 0.15 eV/Å. A learned potential proposes how the ions follow a strain or a field, and directions in which it slides are pinned. That can leave one cell's modulus a fifth too high. The moduli are Voigt's averages, an upper bound. Neighbours are counted within 1.32 times the cation's usual distance to its three nearest anions, and their means are over the cations. The mean bond length averages each kind of bond's median. The formation energy is from the elements' crystals and molecules, whose runs had their own cutoff and k-meshes, with no correction. The electrons' responses are plain r²SCAN's. The spectrum is of independent electrons on a finer mesh, with the empty bands raised by HSE06's shift. Tauc's line is fitted where α is 30,000 to 200,000 per cm, and no gap is given where it ends well below the cells' lowest transitions. The index is at 633 nm, from ε∞ in a finite field, with that spectrum's dispersion.", "check_against_measurements": {"summary": "Against measurements on dense films and bulk glasses of oxides and oxynitrides, this method's mean error, and its root-mean-square error in a change, were: density 1% low and 5% (45 cases); Young's modulus 18% low and 21% (29 cases); index 1% high and 3% (34 cases); dielectric constant κ 3% low and 37% (76 cases); Tauc gap 13% low and 23% (31 cases, and 1 with no value). Over amorphous materials of all sorts, they were 1% high and 2% for 50 bond lengths, and 1% high and 13% for 53 coordination numbers. No formation energy or thermal conductivity was compared.", "properties": {"density": {"bar": "met", "least_change_taken_as_resolved": "12%"}, "Young's modulus": {"bar": "missed, with an error in a change of 21% (23% among films), against a bar of 11% and 64% for predicting no change", "least_change_taken_as_resolved": "26%"}, "refractive index": {"bar": "missed, with an error in a change of 4.1% among films, against a bar of 3.5% and 19% for predicting no change", "least_change_taken_as_resolved": "7%"}, "dielectric constant κ": {"bar": "missed, with an error in a change of 37% (45% among films), against a bar of 15% and 90% for predicting no change", "least_change_taken_as_resolved": "57%"}, "Tauc gap": {"bar": "missed, with an error in a change of 23%, against a bar of 9% and 39% for predicting no change", "least_change_taken_as_resolved": "26%"}, "mean bond length": {"bar": "missed, with an error in a change of 2.7% among films, against a bar of 2% and 22% for predicting no change", "least_change_taken_as_resolved": "4%"}, "mean coordination number": {"bar": "missed, with an error in a change of 13% (15% among films), against a bar of 10% and 69% for predicting no change", "least_change_taken_as_resolved": "17%"}}}, "atoms_in_the_cell": {"Hf": 28, "N": 11, "O": 53, "Y": 9}, "density_g_per_cm3": 8.451, "youngs_modulus_gpa": 133.529, "mean_coordination": 6.135, "mean_bond_length_angstrom": 2.162, "formation_energy_ev_per_atom": -3.366, "static_dielectric_constant": 20.212, "refractive_index": 2.182, "tauc_gap_ev": 3.89, "bulk_modulus_gpa": 115.16, "shear_modulus_gpa": 51.092, "electronic_dielectric_constant": 4.565, "hse06_gap_between_levels_at_gamma_ev": 4.078, "failures": [], "structure_from_the_learned_potential": {"cubic_cell_side_angstrom": 11.038, "positions_angstrom": {"Hf": [[2.561, 9.051, 5.35], [0.315, 10.412, 7.487], [5.29, 7.068, 6.14], [5.339, 9.768, 7.664], [6.133, 1.174, 9.713], [3.018, 2.75, 3.951], [9.402, 8.363, 1.74], [6.64, 6.195, 1.03], [6.394, 1.376, 4.015], [3.307, 0.86, 6.81], [9.415, 5.622, 10.301], [5.548, 3.951, 5.948], [2.294, 5.654, 6.281], [5.089, 4.84, 9.619], [9.169, 3.542, 2.273], [10.318, 7.431, 7.014], [2.675, 1.345, 10.171], [10.762, 4.012, 5.875], [7.897, 5.066, 7.645], [4.07, 6.031, 3.331], [8.242, 0.312, 1.638], [5.605, 8.728, 3.325], [8.273, 9.659, 4.79], [0.575, 5.592, 3.31], [0.94, 2.094, 1.245], [2.427, 7.674, 9.011], [0.826, 4.446, 8.948], [2.16, 8.51, 1.917]], "N": [[1.005, 2.901, 10.235], [1.523, 0.331, 0.371], [8.63, 7.04, 0.418], [4.055, 10.2, 6.103], [4.1, 5.291, 5.283], [3.981, 7.849, 4.441], [4.975, 5.06, 0.609], [5.847, 6.801, 2.791], [2.204, 6.513, 2.404], [9.886, 4.086, 8.461], [8.828, 9.911, 0.352]], "O": [[5.462, 5.23, 7.644], [0.3, 8.731, 1.162], [3.98, 2.486, 5.792], [7.885, 8.332, 3.157], [6.119, 7.794, 10.918], [1.514, 3.965, 7.084], [9.455, 10.374, 3.173], [7.345, 3.301, 6.807], [4.098, 9.255, 2.01], [4.945, 2.903, 9.819], [10.187, 6.88, 2.959], [7.833, 1.709, 8.916], [10.291, 2.171, 5.65], [1.611, 9.543, 3.636], [7.193, 0.379, 5.593], [0.389, 5.759, 10.487], [0.369, 4.077, 1.913], [6.896, 1.485, 0.593], [8.095, 1.96, 3.065], [1.493, 1.685, 3.206], [9.103, 8.011, 5.514], [1.56, 0.149, 5.89], [9.942, 1.614, 1.239], [4.547, 1.556, 3.16], [4.976, 0.821, 7.994], [9.876, 4.413, 4.002], [7.786, 4.933, 2.337], [2.909, 2.735, 0.783], [1.509, 4.082, 4.611], [2.073, 0.68, 8.36], [9.099, 3.947, 0.299], [0.709, 6.305, 5.298], [3.057, 5.459, 9.453], [6.856, 5.769, 5.767], [9.805, 10.634, 5.935], [6.165, 3.346, 4.223], [3.924, 9.097, 8.844], [6.707, 10.642, 2.952], [3.6, 4.11, 2.711], [9.814, 9.04, 8.179], [7.192, 5.128, 9.658], [4.43, 0.543, 10.834], [2.801, 7.946, 10.996], [8.962, 6.698, 8.548], [3.332, 7.309, 7.04], [1.188, 9.214, 9.008], [6.384, 8.739, 5.248], [1.012, 6.447, 7.935], [9.42, 5.531, 6.279], [6.257, 7.985, 7.724], [10.315, 0.603, 8.689], [0.857, 8.701, 6.419], [6.426, 10.198, 9.409]], "Y": [[8.319, 6.252, 4.173], [0.143, 0.26, 4.242], [2.393, 5.022, 0.582], [10.967, 10.118, 10.546], [8.679, 1.388, 6.92], [7.889, 8.472, 9.645], [9.655, 2.324, 9.945], [4.993, 2.814, 1.268], [4.639, 9.348, 10.925]]}}, "structure_relaxed_by_dft": {"cubic_cell_side_angstrom": 11.014, "positions_angstrom": {"Hf": [[2.556, 9.025, 5.322], [0.318, 10.39, 7.456], [5.261, 7.05, 6.118], [5.442, 9.773, 7.521], [6.113, 1.179, 9.68], [3.008, 2.738, 3.958], [9.393, 8.364, 1.778], [6.633, 6.185, 1.049], [6.353, 1.363, 4.057], [3.286, 0.861, 6.811], [9.387, 5.614, 10.288], [5.535, 3.94, 5.915], [2.273, 5.608, 6.247], [5.091, 4.853, 9.622], [9.148, 3.529, 2.293], [10.301, 7.394, 6.995], [2.647, 1.333, 10.154], [10.713, 4.008, 5.921], [7.832, 5.077, 7.616], [4.088, 5.995, 3.289], [8.237, 0.332, 1.657], [5.587, 8.732, 3.322], [8.242, 9.649, 4.804], [0.573, 5.577, 3.317], [0.939, 2.085, 1.263], [2.475, 7.67, 8.941], [0.838, 4.421, 8.931], [2.174, 8.505, 1.89]], "N": [[1.005, 2.886, 10.234], [1.486, 0.31, 0.365], [8.617, 7.03, 0.438], [4.041, 10.19, 6.061], [4.098, 5.295, 5.26], [3.983, 7.843, 4.395], [4.935, 5.062, 0.659], [5.879, 6.796, 2.826], [2.202, 6.505, 2.4], [9.895, 4.015, 8.358], [8.794, 9.898, 0.359]], "O": [[5.471, 5.178, 7.635], [0.301, 8.697, 1.154], [3.98, 2.478, 5.788], [7.858, 8.326, 3.188], [6.101, 7.766, 10.889], [1.534, 3.923, 7.085], [9.439, 10.331, 3.172], [7.356, 3.305, 6.727], [4.13, 9.235, 1.964], [4.951, 2.92, 9.81], [10.159, 6.876, 2.979], [7.798, 1.774, 8.893], [10.287, 2.164, 5.603], [1.615, 9.533, 3.602], [7.142, 0.368, 5.662], [0.382, 5.738, 10.452], [0.38, 4.074, 1.914], [6.89, 1.477, 0.6], [8.062, 1.962, 3.115], [1.48, 1.696, 3.22], [9.048, 8.007, 5.537], [1.556, 0.147, 5.874], [9.917, 1.627, 1.287], [4.517, 1.516, 3.175], [4.95, 0.824, 7.972], [9.853, 4.398, 4.012], [7.776, 4.921, 2.337], [2.903, 2.692, 0.785], [1.528, 4.109, 4.628], [2.033, 0.667, 8.344], [9.089, 3.934, 0.305], [0.646, 6.271, 5.311], [3.068, 5.472, 9.423], [6.816, 5.759, 5.745], [9.768, 10.616, 5.935], [6.081, 3.355, 4.149], [3.988, 9.058, 8.739], [6.715, 10.633, 3.003], [3.551, 4.082, 2.694], [9.816, 9.003, 8.202], [7.19, 5.122, 9.656], [4.43, 0.551, 10.81], [2.8, 7.96, 10.941], [8.946, 6.661, 8.528], [3.298, 7.301, 6.956], [1.222, 9.187, 8.942], [6.326, 8.792, 5.315], [1.019, 6.421, 7.902], [9.359, 5.538, 6.259], [6.249, 7.918, 7.726], [10.267, 0.604, 8.647], [0.822, 8.68, 6.367], [6.45, 10.192, 9.323]], "Y": [[8.301, 6.235, 4.18], [0.137, 0.264, 4.236], [2.382, 5.005, 0.587], [10.928, 10.034, 10.483], [8.683, 1.412, 6.927], [7.866, 8.439, 9.612], [9.625, 2.298, 9.939], [4.983, 2.773, 1.288], [4.646, 9.331, 10.835]]}}, "run_times": ["melt and quench on the learned potential PET-MAD-S 1.6 (with VASP's single points, to correct its pressure), 6 runs (101 to 104 atoms): 10,019 to 14,697 s each on 4 vCPUs (AMD EPYC).", "r²SCAN+rVV10 relaxation in VASP, 6 runs (101 to 104 atoms): 367 to 913 s each on 16 vCPUs (AMD EPYC, Intel Xeon).", "r²SCAN response to a field in VASP, 4 runs (101 atoms): 1,284 to 2,374 s each on 16 vCPUs (AMD EPYC, Intel Xeon).", "r²SCAN+rVV10 force constants in VASP, 4 runs (101 atoms): 568 to 728 s each on 16 vCPUs (AMD EPYC, Intel Xeon).", "r²SCAN+rVV10 elastic constants in VASP, 6 runs (101 to 104 atoms): 815 to 2,073 s each on 16 vCPUs (AMD EPYC, Intel Xeon).", "HSE06 levels in VASP, 4 runs (101 atoms): 233 to 517 s each on 16 vCPUs (AMD EPYC, Intel Xeon).", "r²SCAN optical spectrum in VASP, 4 runs (101 atoms): 626 to 1,286 s each on 16 vCPUs (AMD EPYC, Intel Xeon)."]}